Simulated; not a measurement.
{"formula": "K3YF6", "space_group": "P2_1/c", "property": "the optical frequencies, with the atoms that move in each", "method": {"name": "lattice dynamics at Γ, starting from the crystal as relaxed in revTPSS", "program": "VASP 6.6.1", "run_in": "revTPSS", "as_run": ["VASP calculated the vibrations at Γ from displacements in revTPSS, for the relaxed crystal."], "in_general": "The harmonic frequencies at the zone centre of the primitive cell are calculated in the ground state's own method and magnetic order, for a metal or an insulator. They leave out the longitudinal shift, anharmonicity and the rest of the zone, so they can't show that a crystal is stable. Against 15 or more crystals' measurements, r²SCAN's and HSE06's highest frequency was typically 2 or 3% off, more if soft. Our DFT code gives the force constants, or VASP the forces on displaced atoms, from which our own scripts take them. The scripts impose the crystal's symmetry and the acoustic sum rule, and find the modes."}, "notes": ["VASP calculated the vibrations at Γ from displacements in revTPSS, for the relaxed crystal."], "values": {"lowest_optical_vibration_at_Γ_in_cm⁻¹": 30, "highest_vibration_at_Γ_without_the_longitudinal_shift_in_cm⁻¹": 447}, "structure": {"cell": {"a": 6.368, "b": 6.622, "c": 11.064, "beta": 124.37}, "sites": [["K", "2a", 0, 0, 0], ["K", "4e", 0.2236, 0.0509, 0.7421], ["Y", "2d", 0.5, 0, 0.5], ["F", "4e", 0.1739, 0.1792, 0.451], ["F", "4e", 0.2502, 0.7349, 0.4222], ["F", "4e", 0.396, 0.0644, 0.2787]], "relaxed_in": "revTPSS", "starting_structure": "a calculated one from the Materials Project"}, "notes_on_the_results": {"notes": ["Optical vibrations at Γ in cm⁻¹, each with the element that has the largest share of its kinetic energy: 30 (61% F), 34 (62% F), 36 (56% F), 52 (80% F), 65 (81% F), 72 (72% K), 75 (36% K), 78 (39% K), 86 (69% K), 90 (70% F), 95 (73% K), 96 (91% K), 96 (74% F), 96 (70% F), 100 (49% K), 101 (62% K), 106 (79% K), 119 (79% K), 119 (75% F), 120 (44% K), 130 (50% K), 132 (69% K), 132 (72% K), 133 (75% K), 139 (55% F), 139 (51% K), 145 (53% F), 147 (56% F), 150 (44% F), 153 (56% K), 159 (50% F), 162 (50% K), 175 (70% F), 180 (69% F), 181 (94% F), 186 (67% F), 199 (99% F), 205 (54% F), 206 (88% F), 207 (100% F), 210 (96% F), 215 (63% F), 215 (55% F), 228 (76% F), 229 (99% F), 346 (100% F), 355 (100% F), 356 (74% F), 357 (100% F), 360 (72% F), 364 (72% F), 379 (71% F), 381 (99% F), 384 (72% F), 397 (68% F), 445 (100% F), 447 (100% F). In a polar crystal these are the transverse frequencies.", "Each element's frequency in cm⁻¹, if one of its atoms moved in every primitive cell, all in step, with the other atoms held, as a root mean square over sites and directions: K 123, Y 227 and F 242. The root mean square of all the frequencies at Γ, with the three acoustic ones as zero, is 212 cm⁻¹."]}, "run_times": {"this_calculation": ["VASP, revTPSS forces in one displaced cell for Γ phonons, 36 runs (20 atoms, 24 k-points): 2.3 to 12 min each on 16 vCPUs, summing to 2.5 h."]}}